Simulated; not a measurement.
{"formula": "LiCdAs", "space_group": "F-43m", "property": "quasiparticle band gap", "method": {"name": "G₀W₀ from r²SCAN, without phonons or spin–orbit coupling, but for the values that name the coupling", "program": "dft", "known_error": "In our tests on 44 semiconductors without heavy atoms, none an oxide, G₀W₀ from r²SCAN missed the measured band gap by 0.15 eV on average, and was more often too wide."}, "notes": ["For the gap with spin–orbit coupling, each band edge is moved as the coupling moves it in r²SCAN.", "The DFT code gives the quasiparticle levels, and our own scripts extrapolate them in plane waves and k-points and interpolate them onto a denser mesh of k-points."], "caution": "The crystal's structure or ground state is in some doubt; see the notes after the results.", "values": {"band_gap_eV": 0.68, "gap_type": "direct", "valence_top_at": "Γ", "conduction_bottom_at": "Γ", "least_direct_gap_eV": 0.68, "numerical_error_eV": 0.06, "quasiparticle_weight_at_valence_top": 0.74, "quasiparticle_weight_at_conduction_bottom": 0.76, "gap_between_the_same_states_in_r²SCAN_eV": 0.44, "gap_between_the_same_states_with_bare_exchange_eV": 5.0, "band_gap_with_spin_orbit_eV": 0.59, "least_direct_gap_with_spin_orbit_eV": 0.59}, "structure": {"cell": {"a": 6.278}, "sites": [["Li", "4a", 0, 0, 0], ["Cd", "4b", 0.5, 0.5, 0.5], ["As", "4c", 0.25, 0.25, 0.25]], "relaxed_in": "r²SCAN", "starting_structure": "a calculated one from the Materials Project"}, "ground_state": {"method": "r²SCAN", "program": "dft", "energy_above_hull_meV_per_atom": 0, "band_gap_eV": 0.44, "magnetic_order": "none"}, "notes_on_the_results": {"notes": ["On 343 k-points, with the screening and the empty bands cut off at 100 eV, G₀W₀'s gap is an unconverged 0.63 eV. Extrapolating the mesh, from 125 and 343 points, changes that by +0.03 eV. Extrapolating the basis, by runs with harder PAW files and cutoffs of up to 600 eV on a coarser mesh, changes it by +0.02 eV. The numerical error is about ±0.06 eV, mostly from the basis.", "The remaining notes are on the crystal's structure and ground state.", "Learned potentials relaxed some other structures of this formula and put them higher, and DFT didn't calculate them, so one may still be lower."]}, "run_times": {"this_property": ["G₀W₀@r²SCAN quasiparticle energies with their ground state, 6 runs (3 atoms): from 6 s (2×2×2 k-mesh, 159 bands, 100 eV screening cutoff) to 77 s (2×2×2 k-mesh, 2,083 bands, 600 eV screening cutoff) on 4 vCPUs (Intel Xeon), summing to 2.7 min.", "r²SCAN single point with band energies (3 atoms, 7×7×7 k-mesh, bands at 28 k-points): 6 s on 4 vCPUs (Intel Xeon).", "r²SCAN+SOC single point with band energies (3 atoms, 6×6×6 k-mesh, with a search for the band edges over many further k-points): 8 s on 4 vCPUs (Intel Xeon).", "Together these used 12 vCPU-minutes."]}}